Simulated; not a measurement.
{"formula": "Rb2PtS2", "space_group": "Immm", "property": "relaxed structure and formation energy", "method": {"name": "r²SCAN+rVV10", "program": "our DFT code", "known_error": "On compounds with a large volume per atom in our tests, it missed measured formation enthalpies by 0.06 eV per atom and volumes by 1.7% on average. Its competing phases and elements may have used any of our builds. Put on one zero, their energies agreed within 0.13 meV per atom in nine of ten, but about one magnetic run in fifty ended in another state."}, "notes": ["A learned potential took the relaxation's first steps, and DFT finished it. No distortion of lower symmetry was looked for, except any that an order of spins or orbitals brings, so the crystal may be unstable against one.", "The values with spin–orbit coupling rest on a further run, with no atom moved. All the others leave it out. In our tests on six compounds, our DFT code and VASP differed by 0.01 eV per atom on average in the coupling's effect on the formation energy.", "The hull is built from a list of measured and predicted phases of these elements, in the same method. Most of those were relaxed by a learned potential and then loosely by DFT, which in a few left the potential's cell as it was.", "In our tests the cohesive energies of 22 transition metals missed by 0.4 eV per atom on average, and a compound carries its elements' errors in proportion.", "The formation energy is relative to bcc Rb, fcc Pt and orthorhombic S₈.", "The gap in r²SCAN+rVV10 is typically 20 to 30% too narrow, by our tests."], "caution": "Some of these results are doubtful; see the notes after them.", "structure": {"cell": {"a": 3.636, "b": 7.253, "c": 9.773}, "sites": [["Rb", "4i", 0, 0, 0.3083], ["Pt", "2b", 0, 0.5, 0.5], ["S", "4g", 0, 0.2106, 0]], "relaxed_in": "r²SCAN+rVV10", "before_relaxation": {"source": "a measured one from the Crystallography Open Database", "space_group": "Immm", "cell": {"a": 3.64, "b": 7.33, "c": 9.87}, "sites": [["Rb", "4i", 0, 0, 0.315], ["Pt", "2b", 0, 0.5, 0.5], ["S", "4g", 0, 0.205, 0]]}}, "values": {"formation_energy_eV_per_atom": -1.105, "energy_above_hull_meV_per_atom": 0, "cohesive_energy_eV_per_atom": 3.89, "band_gap_eV": 1.5, "gap_is_direct": false, "least_direct_gap_eV": 2.15, "density_g_per_cm3": 5.54, "volume_Å3_per_atom": 25.78, "magnetic_order": "none", "formation_energy_with_spin_orbit_eV_per_atom": -1.094, "band_gap_with_spin_orbit_eV": 1.5, "least_direct_gap_with_spin_orbit_eV": 2.13, "dimensions_of_bonding": 3, "is_polar": false, "nearest_neighbours_Å": {"Pt–S": 2.37, "Rb–S": 3.35}, "neighbours": {"Rb": "6 S (4 at 3.35 and 2 at 3.38 Å)", "Pt": "4 S at 2.37 Å [PtS₄ square, angles 80 to 100°]", "S": "2 Pt at 2.37 Å (100° apart) and 6 Rb (4 at 3.35 and 2 at 3.38 Å)"}, "shortest_distances_of_other_pairs_Å": {"Rb–Pt": 3.52, "Rb–Rb": 3.64, "Pt–Pt": 3.64}, "lowest_mixture_of_other_formulas": [{"formula": "Rb2Pt3S4", "space_group": "Fmmm", "share_of_atoms": 0.6, "formation_energy_eV_per_atom": -0.828, "structure_is_from": "the Materials Project"}, {"formula": "Rb2S", "space_group": "Fm-3m", "share_of_atoms": 0.4, "formation_energy_eV_per_atom": -1.227, "structure_is_from": "the Materials Project"}], "energy_above_that_mixture_meV_per_atom": -117}, "measured": ["Measured at an unlisted temperature: a = 3.640 Å, b = 7.330 Å and c = 9.870 Å (Bronger and Günther, Journal of the Less-Common Metals 27, 73, 1972; COD 1534324). The relaxed volume is 2.1% smaller. In the measured cell, the relaxed fractional coordinates put every atom within 0.07 Å of its measured place.", "Measured: volume 26.33 Å³/atom (diffraction)."], "notes_on_the_results": {"notes": ["Through its 4 S, Pt shares edges with 2 Pt. That count leaves out Rb.", "Learned potentials relaxed some other structures of this formula and put them higher, and DFT didn't calculate them, so one may still be lower. The nearest is in space group Cmc2_1, and is estimated to lie about 35 meV per atom higher.", "The relaxed crystal is itself among the listed phases, one from the Materials Project, and the Materials Project or the COD lists a sample in its space group.", "No moments survive from a start with parallel spins.", "The band gap is indirect, from Γ to a point near k = (0.26, 0.5, 0). The least direct gap lies at the zone-boundary point k = (0.5, 0.5, 0.5). Here k is in the reciprocal axes of the conventional cell."]}, "run_times": {"relaxation_and_ground_state": ["Our DFT code, r²SCAN+rVV10 single point, 3 runs (5 atoms): from 5 s (72 k-points, spin-polarised) to 8 s (288 k-points) on 4 vCPUs (AMD EPYC), summing to 18 s.", "Our DFT code, r²SCAN+rVV10 relaxation (5 atoms, 72 k-points, 6 steps): 6 s on 4 vCPUs (AMD EPYC).", "Our DFT code, r²SCAN+rVV10 single point with band energies, 3 runs (5 atoms, 80 k-points): from 6 s (bands at 10 k-points) to 11 s (bands at 102 k-points) on 4 vCPUs (AMD EPYC), summing to 24 s.", "Our DFT code, r²SCAN+rVV10+SOC single point with band energies (5 atoms, 48 k-points, bands at 12 k-points): 8 s on 4 vCPUs (AMD EPYC).", "Together these used 3.7 vCPU-minutes."]}}